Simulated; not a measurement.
{"step": "SiF2I2* → SiF2I* + I*", "face": "tetragonal MoSi₂(110)", "about": "Part of a network of reactions for the thermal atomic layer deposition of MoSi2 on itself. The slab was cut from the crystal at rev-vdW-DF2's lattice (a = 3.215, c = 7.867 Å), and is 6.8 Å thick, with its lowest 50% of atoms held and Mo and Si outermost. In rev-vdW-DF2 its surface energy is 8% above that of the lowest face that was tried, (112), at chemical potentials midway between those of the film's equilibria with its two neighbouring solids. In rev-vdW-DF2's tests of this slab with Cl, CO and an adatom, a finer k-mesh than the energies' moved an energy of adsorption by up to 0.005 eV (0.2%), a wider cell (where the site was the same) by 0.007 eV (0.3%), and more held layers by 0.04 eV (2.1%), where the percentages are of those energies' mean size. The film is taken to be this form of the crystal, though it may grow in another, or be amorphous.", "method": "Plane-wave PAW DFT in our DFT code. rev-vdW-DF2 made the structures and vibrations, from starts that learned potentials proposed, and r²SCAN+rVV10, optB88-vdW and RPBE are single points on those structures. optB88-vdW is close kin to rev-vdW-DF2, so their agreement shows little, and RPBE has no dispersion, so it binds large fragments too weakly. A star marks what is adsorbed. Each fragment is alone in its cell on a clean face, where a film that grows is crowded and rough. Energies are electronic, with no zero-point energy unless they say so. The slab is Mo28Si56, with its lowest 42 atoms held, in a cell of 1.25 nm² by 25 Å, with a dipole correction. Its k-mesh is 2×2 shifted for structures and 3×3 for energies, which are extrapolated from a Gaussian smearing of 0.2 eV. Each energy had a search for lower electronic states. rev-vdW-DF2's also tested for a magnet, and the other methods have spin only where it found one. Wavenumbers are with the slab held still, so by the reduced mass the stretch of a bond to one of its atoms is too low, by up to about half where that atom is much the lighter. Reactants and products are each at their lowest found, and apart, from runs that aren't among those timed here. For a metal complex that any cycle doses, a whole silane, H2, O2, O3 and N2O, that is only among the forms in which it lands from the gas. Free molecules and solids were relaxed in rev-vdW-DF2 too, in cells and meshes of their own, and each method has one cutoff for them and the slab. Atoms count as bonded within 1.22 times the sum of their covalent radii plus 0.1 Å, and hollows of different stacking aren't told apart.", "search": "The learned potential PET-MAD began 18 scans and 40 guesses with the bonds half made, and refined the lowest, which it also tried at 24 other places. Another learned potential climbed from 32 copies of the lowest tops. DFT tried 4 of the lowest paths, and a lower one may exist. Moves between sites and conformers are taken to be faster than the step. One calculator jumped between all these structures, which is the likely cause of any warning on its trajectory's energy.", "known_errors": ["Against 15 barriers of small molecules on Ru, Rh, Ir and NiAl, derived from measurements (three are those of functionals that match molecular beams, one of them RPBE), the mean absolute error was 0.41 eV (46% of the mean size) in rev-vdW-DF2, 0.50 (55%) in r²SCAN+rVV10, 0.35 (39%) in optB88-vdW and 0.16 (18%) in RPBE. On average rev-vdW-DF2 put the 7 from the gas 0.56 eV (77%) too low, the 5 splittings on the surface 0.29 eV (31%) too low and the 3 recombinations 0.28 eV (22%) too high. In rev-vdW-DF2, 29 differences between them of over 0.2 eV (0.87 on average) were 58% off, and 86% had the right sign. So rev-vdW-DF2 missed our pass mark (0.2 eV and 25%, with differences under 50% off and 85% right in sign). RPBE met it. Trends between faces are barely tested. No measured case had a halogen, a precursor or a large ligand, or was on Mo or a silicide.", "A random 162 steps were searched again on PET-MAD alone, about three times as hard and from another seed. In rev-vdW-DF2 its top was over 0.1 eV lower (about 14% of a typical barrier) in 24, and that much higher in 11. Only 10 of the lower ones were converged saddles that lead to the products, and those were at most 0.5 eV lower.", "As a test of the program alone, VASP made r²SCAN+rVV10 single points on the same structures for 1099 steps of smaller fragments without spin. Its barriers differed from our DFT code's by a mean 0.004 eV (0.6% of their mean size), and by at most 0.03."], "outcome": "The top is a saddle that was converged on DFT's forces, with a negative curvature along its mode. DFT relaxations from its two sides gave the structures before and after it. Those could stop at 0.05 eV/Å, so either may be a shelf and no true minimum.", "top_above_the_reactants_eV": {"rev-vdW-DF2": 0.05, "r²SCAN+rVV10": 0.06, "optB88-vdW": 0.07, "RPBE": -0.04, "range": "0.11 eV, of values near zero (0.02 eV without RPBE)"}, "top_above_the_free_molecule_eV": {"rev-vdW-DF2": -2.12, "r²SCAN+rVV10": -2.04, "optB88-vdW": -2.12, "RPBE": -0.79, "range": "1.33 eV, 75% of their mean size (0.08 eV without RPBE)", "signs": "agree"}, "reaction_energy_eV": {"rev-vdW-DF2": -0.97, "r²SCAN+rVV10": -1.0, "optB88-vdW": -0.97, "RPBE": -1.15, "range": "0.18 eV, 18% of their mean size (0.03 eV without RPBE)", "signs": "agree"}, "rates": {"about": "By transition-state theory, at kT/h over the highest in free energy of the top and the two sides, with no tunnelling, diffusion or count of equivalent paths. Where two fragments meet, a constant is per site, and is to be multiplied by both coverages. The adsorbate's atoms vibrate harmonically on a rigid slab, with imaginary modes and those under 50 cm⁻¹ raised to that, which understates the entropy of what is loosely bound.", "°C": [200, 300, 400], "forward": {"rev-vdW-DF2_zero_point_change_to_the_top_eV": 0.0, "rev-vdW-DF2_prefactor_over_the_top_at_300_°C_per_s": "2.5e+12", "log10_rate_constant_per_s": {"rev-vdW-DF2": [11.8, 11.9, 12.0], "r²SCAN+rVV10": [11.7, 11.8, 11.9], "optB88-vdW": [11.6, 11.7, 11.8], "RPBE": [12.7, 12.7, 12.6], "range": [1.1, 1.0, 0.8], "range_without_RPBE": [0.2, 0.2, 0.2]}}, "backward": {"rev-vdW-DF2_zero_point_change_to_the_top_eV": 0.0, "rev-vdW-DF2_prefactor_over_the_top_at_300_°C_per_s": "8.6e+11", "log10_rate_constant_per_s": {"rev-vdW-DF2": [1.1, 3.0, 4.3], "r²SCAN+rVV10": [0.6, 2.6, 4.0], "optB88-vdW": [0.9, 2.8, 4.1], "RPBE": [0.1, 2.1, 3.6], "range": [1.0, 0.9, 0.7], "range_without_RPBE": [0.5, 0.4, 0.3]}}, "from_the_gas": {"about": "Of an ideal gas that is trapped at every collision, and then either leaves or takes this step, on 15 sites a nm².", "collisions_per_site_and_s_at_10_Pa": [4500.0, 4100.0, 3800.0], "log10_chance_per_collision": {"rev-vdW-DF2": [0.0, 0.0, 0.0], "r²SCAN+rVV10": [0.0, 0.0, 0.0], "optB88-vdW": [0.0, 0.0, 0.0], "RPBE": [0.0, 0.0, 0.0], "range": [0.0, 0.0, 0.0], "range_without_RPBE": [0.0, 0.0, 0.0]}}}, "in_rev-vdW-DF2": {"apart": {"SiF2I2*": "Si to 1 Si; F to 1 Mo; I to 1 Mo (×2)", "SiF2I*": "Si to 1 Mo; I to 1 Mo", "I*": "I to 1 Mo"}, "along_the_path": {"before": {"eV_against_the_top_on_the_structures_mesh": -0.02, "parting_Si2–I5_Å": 3.13, "bonded": "Si to 1 Mo; I to 1 Mo; I to 1 Mo and 1 Si"}, "top": {"eV_against_the_top_on_the_structures_mesh": 0.0, "parting_Si2–I5_Å": 3.31, "bonded": "Si to 1 Mo; I to 1 Mo; I to 1 Mo and 1 Si"}, "after": {"eV_against_the_top_on_the_structures_mesh": -0.96, "parting_Si2–I5_Å": 5.16, "bonded": "Si to 1 Mo; I to 1 Mo (×2)"}}, "at_the_top": {"bonds_to_the_slab_Å": {"Si2–Mo(s)": [2.58], "I4–Mo(s)": [2.87], "I5–Si(s)": [2.69], "I5–Mo(s)": [3.37]}, "own_bonds_Å": {"F1–Si2": 1.62, "Si2–F3": 1.62, "Si2–I4": 2.72}, "bader_charge_e": -0.68, "bader_charges_e": {"F1": -0.87, "Si2": 1.73, "F3": -0.86, "I4": -0.36, "I5": -0.31}, "work_function_eV": {"clean": 4.45, "with_it": 5.0}, "d_band_centre_of_the_bonded_atoms_when_clean_eV": -0.11, "largest_move_of_a_slab_atom_Å": 0.19, "wavenumbers_cm-1": "29i 31 36 44 72 91 106 137 152 159 176 262 329 774 827", "structure_Å": "F1 0.00 0.00 3.33; Si2 0.38 -1.29 2.43; F3 1.13 -2.27 3.47; I4 -2.09 -2.39 2.71; I5 3.24 0.38 2.57; Mo(s) 1.39 -0.94 0.08; Mo(s) -2.80 -2.40 -0.07; Si(s) 3.19 1.16 -0.01"}}, "notes": ["In RPBE the top lies below the reactants or the products, so the barrier is only the rise to the higher of those."], "run_times": ["a search for a fragment's poses with the learned potential PET-MAD (89 atoms): 1,762 s on 16 vCPUs (Intel Xeon).", "a search for a step's saddles with the learned potential PET-MAD (89 atoms): 1,229 s on 16 vCPUs (AMD EPYC).", "rev-vdW-DF2 search for a saddle and its ends in our DFT code, with the learned potential PET-MAD choosing the steps, 2 runs (89 atoms): 565 to 995 s each on 16 vCPUs (AMD EPYC).", "rev-vdW-DF2 relaxation of a slab in our DFT code (84 atoms): 23 s on 16 vCPUs (AMD EPYC).", "rev-vdW-DF2 single point on a slab in our DFT code, with a search for lower electronic states, 3 runs (84 to 89 atoms): 23 to 362 s each on 16 vCPUs (AMD EPYC, Intel Xeon).", "r²SCAN+rVV10 single point on a slab in our DFT code, with a search for lower electronic states, 2 runs (84 to 89 atoms): 89 to 246 s each on 16 vCPUs (AMD EPYC, Intel Xeon).", "optB88-vdW single point on a slab in our DFT code, with a search for lower electronic states, 2 runs (84 to 89 atoms): 34 to 102 s each on 16 vCPUs (AMD EPYC, Intel Xeon).", "RPBE single point on a slab in our DFT code, with a search for lower electronic states, 2 runs (84 to 89 atoms): 37 to 116 s each on 16 vCPUs (AMD EPYC, Intel Xeon).", "searches for saddles and their ends with a learned potential, and not DFT (89 atoms): 13 s on one shared H100.", "rev-vdW-DF2 force constants of an adsorbate by finite differences in our DFT code (89 atoms): 290 s on 16 vCPUs (AMD EPYC)."]}